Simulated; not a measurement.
{"formula": "Y2Zr2O5S2", "space_group": "I4/mmm", "property": "spin–orbit splittings at the band edges", "method": {"name": "r²SCAN with spin–orbit coupling", "program": "dft", "known_error": "In our tests on 11 semiconductors with no atom heavier than tellurium, r²SCAN's split-off energies were typically 5% under the measured ones (in Carrier and Wei, arXiv:cond-mat/0403409), while its gaps are usually too narrow, and its spin splittings have had only one test against measurement (Sakano et al., arXiv:1205.3005)."}, "notes": ["The bands, and so the gap, were made self-consistent with spin–orbit coupling, with no atom moved.", "The crystal has an inversion, which with time reversal keeps every level twofold, so no band's spins are split.", "The remaining notes are on the crystal's structure and ground state.", "The gap in r²SCAN is typically 20 to 30% too narrow, by our tests."], "structure": {"cell": {"a": 3.922, "c": 23.821}, "sites": [["Y", "4e", 0, 0, 0.3272], ["Zr", "4e", 0, 0, 0.0824], ["O", "2a", 0, 0, 0], ["O", "8g", 0, 0.5, 0.1083], ["S", "4e", 0, 0, 0.2077]], "relaxed_in": "r²SCAN", "starting_structure": "a calculated one from the Alexandria database"}, "values": {"r²SCAN_gap_without_the_coupling_eV": 2.7, "r²SCAN_gap_with_the_coupling_eV": 2.66, "valence_top_at": "Γ", "conduction_bottom_at": "Γ", "valence_spin_splitting_meV": 0, "valence_spin_splitting_coefficient_α_eV_Å": 0, "conduction_spin_splitting_meV": 0, "conduction_spin_splitting_coefficient_α_eV_Å": 0}, "ground_state": {"method": "r²SCAN", "program": "dft", "energy_above_hull_meV_per_atom": 36, "magnetic_order": "none"}, "notes_on_the_results": {"notes": ["Without the coupling, the conduction edge at Γ has three levels within 258 meV. With it, the second pair of levels there lies 54 meV higher than the first, and the third 257 meV higher. The closest fit to one threefold level has a split-off energy of under 1 meV. That doesn't count as a value, since unrelated levels can fit so small an energy by chance.", "Without the coupling, the valence edge isn't a threefold level that lies clear of the other bands, so it gets no split-off energy."]}, "run_times": {"this_property": ["r²SCAN+SOC single point with band energies (11 atoms, 49 k-points, with a search for the band edges over many further k-points): 17 s on 16 vCPUs (AMD EPYC)."]}}